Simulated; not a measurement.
{"formula": "Hg2ZnO2(SeO4)", "space_group": "P-1", "property": "electric field gradients and quadrupole couplings", "method": {"name": "r²SCAN", "program": "dft", "known_error": "These runs use's own PAW data, which differ from the ground state's."}, "notes": ["The gradients are for atoms at rest. Vzz is the tensor's principal value of largest size. A coupling is the size of eQVzz/h, for the isotope's tabulated quadrupole moment Q (Stone, IAEA, INDC(NDS)-0833, 2021). A site's number counts its element's sites in the structure's order.", "Spin–orbit coupling is left out, which can move the gradients at and beside Hg. In our tests it moved some heavy elements' by next to nothing, and Bi's in Bi₂Se₃ by over half.", "The remaining notes are on the crystal's structure and ground state.", "The gap of an oxide of Zn, Cd, In or tetravalent Sn in r²SCAN is often half the real one."], "caution": "Some of these results are doubtful; see the notes after them.", "values": {"sites": {"Hg1": {"Vzz_1e21_V_per_m2": -60.6, "asymmetry": 0.22, "Vzz_axis": "towards a neighbouring O", "isotope": "201Hg", "quadrupole_coupling_size_MHz": 567, "highest_NQR_line_MHz": 286}, "Hg2": {"Vzz_1e21_V_per_m2": -56.9, "asymmetry": 0.31, "Vzz_axis": "towards a neighbouring O", "isotope": "201Hg", "quadrupole_coupling_size_MHz": 533, "highest_NQR_line_MHz": 271}, "Zn": {"Vzz_1e21_V_per_m2": -2.4, "asymmetry": 0.83, "isotope": "67Zn", "quadrupole_coupling_size_MHz": 7.08, "highest_NQR_line_MHz": 1.93}, "Se": {"Vzz_1e21_V_per_m2": -2.87, "asymmetry": 0.22}, "O1": {"Vzz_1e21_V_per_m2": 16.8, "asymmetry": 0.05, "isotope": "17O", "quadrupole_coupling_size_MHz": 10.4, "highest_NQR_line_MHz": 3.12}, "O2": {"Vzz_1e21_V_per_m2": -14.8, "asymmetry": 0.28, "isotope": "17O", "quadrupole_coupling_size_MHz": 9.14, "highest_NQR_line_MHz": 2.7}, "O3": {"Vzz_1e21_V_per_m2": 16.9, "asymmetry": 0.25, "isotope": "17O", "quadrupole_coupling_size_MHz": 10.5, "highest_NQR_line_MHz": 3.1}, "O4": {"Vzz_1e21_V_per_m2": 16.8, "asymmetry": 0.13, "isotope": "17O", "quadrupole_coupling_size_MHz": 10.4, "highest_NQR_line_MHz": 3.11}, "O5": {"Vzz_1e21_V_per_m2": 17.1, "asymmetry": 0.16, "isotope": "17O", "quadrupole_coupling_size_MHz": 10.6, "highest_NQR_line_MHz": 3.15}, "O6": {"Vzz_1e21_V_per_m2": -9.34, "asymmetry": 0.53, "isotope": "17O", "quadrupole_coupling_size_MHz": 5.78, "highest_NQR_line_MHz": 1.65}}}, "structure": {"cell": {"a": 6.689, "b": 7.011, "c": 7.358, "alpha": 74.56, "beta": 67.1, "gamma": 64.33}, "sites": [["Hg", "2i", 0.1549, 0.3617, 0.3018], ["Hg", "2i", 0.3438, 0.6338, 0.7], ["Zn", "2i", 0.339, 0.1298, 0.7013], ["Se", "2i", 0.2082, 0.8787, 0.1728], ["O", "2i", 0.0652, 0.0757, 0.6808], ["O", "2i", 0.1651, 0.4528, 0.7228], ["O", "2i", 0.2184, 0.0946, 0.0156], ["O", "2i", 0.3098, 0.6671, 0.0625], ["O", "2i", 0.36, 0.8351, 0.3214], ["O", "2i", 0.457, 0.1844, 0.3693]], "relaxed_in": "r²SCAN", "starting_structure": "a guess, made by putting other elements into another crystal's structure, and relaxing or resizing it with learned potentials"}, "ground_state": {"method": "r²SCAN", "program": "dft", "energy_above_hull_meV_per_atom": 0, "magnetic_order": "none"}, "notes_on_the_results": {"notes": ["We haven't compared a gradient at Hg1 and Hg2 with measurement, so the known error doesn't cover it.", "Where the asymmetry is near 1, Vzz's sign and axis say little."]}, "run_times": {"this_property": ["r²SCAN single point with electric field gradients (20 atoms, 150 k-points): 94 s on 4 vCPUs (Intel Xeon)."]}}